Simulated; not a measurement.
{"formula": "La3Ni8Ag", "space_group": "R3m", "property": "electric field gradients and quadrupole couplings", "method": {"name": "r²SCAN", "program": "our DFT code", "known_error": "In our tests on 74 crystals, 83 quadrupole couplings of various elements lay typically 10% from the measured ones, and within 25% four times in five, though small ones can be far off."}, "notes": ["The gradients are for atoms at rest. Vzz is the tensor's principal value of largest size. A coupling is the size of eQVzz/h, for the isotope's tabulated quadrupole moment Q (Stone, IAEA, INDC(NDS)-0833, 2021). A site's number counts its element's sites in the structure's order.", "The gradient at Ni1, Ni2, Ni3 and Ni4 is less sure than the known error says. In our repeats of gradients over 0.3 × 10²¹ V/m² that passed our other checks, our DFT code's and VASP's sizes differed by over a quarter at 17 of 48 sites of Ni and 12 of 44 of Ir, against 4% of all others."], "caution": "Some of these results are doubtful; see the notes after them.", "structure": {"cell": {"a": 5.056, "c": 25.102}, "sites": [["La", "3a", 0, 0, 0], ["La", "3a", 0, 0, 0.1283], ["La", "3a", 0, 0, 0.5136], ["Ni", "3a", 0, 0, 0.3175], ["Ni", "3a", 0, 0, 0.8186], ["Ni", "9b", 0.1686, 0.8314, 0.3997], ["Ni", "9b", 0.1676, 0.8324, 0.903], ["Ag", "3a", 0, 0, 0.6339]], "relaxed_in": "r²SCAN", "starting_structure": "a calculated one from the Alexandria database"}, "values": {"sites": {"La1": {"Vzz_1e21_V_per_m2": 16.6, "asymmetry": 0.0, "Vzz_axis": "along c", "isotope": "139La", "quadrupole_coupling_size_MHz": 82.8, "highest_NQR_line_MHz": 17.7}, "La2": {"Vzz_1e21_V_per_m2": 0.94, "asymmetry": 0.0, "Vzz_axis": "along c (towards a neighbouring La)", "isotope": "139La", "quadrupole_coupling_size_MHz": 4.7, "highest_NQR_line_MHz": 1.01}, "La3": {"Vzz_1e21_V_per_m2": -11.8, "asymmetry": 0.0, "Vzz_axis": "along c (towards a neighbouring Ag)", "isotope": "139La", "quadrupole_coupling_size_MHz": 58.7, "highest_NQR_line_MHz": 12.6}, "Ni1": {"Vzz_1e21_V_per_m2": -1.11, "asymmetry": 0.0, "isotope": "61Ni", "quadrupole_coupling_size_MHz": 4.35, "highest_NQR_line_MHz": 2.17}, "Ni2": {"Vzz_1e21_V_per_m2": -5.56, "asymmetry": 0.0, "isotope": "61Ni", "quadrupole_coupling_size_MHz": 21.8, "highest_NQR_line_MHz": 10.9}, "Ni3": {"Vzz_1e21_V_per_m2": 5.01, "asymmetry": 0.44, "isotope": "61Ni", "quadrupole_coupling_size_MHz": 19.6, "highest_NQR_line_MHz": 10.1}, "Ni4": {"Vzz_1e21_V_per_m2": 3.96, "asymmetry": 0.98, "isotope": "61Ni", "quadrupole_coupling_size_MHz": 15.5, "highest_NQR_line_MHz": 8.9}, "Ag": {"Vzz_1e21_V_per_m2": -0.73, "asymmetry": 0.0}}}, "ground_state": {"method": "r²SCAN", "program": "our DFT code", "energy_above_hull_meV_per_atom": 40, "magnetic_order": "none"}, "notes_on_the_results": {"notes": ["At Ni1, Ni2, Ni3, Ni4 and Ag, a coarser mesh of k-points may change the gradient by up to a quarter, or by 0.04 × 10²¹ V/m² where it is small.", "Where the asymmetry is near 1, Vzz's sign and axis say little."]}, "run_times": {"this_property": ["Our DFT code, r²SCAN single point with electric field gradients (12 atoms, 1,323 k-points): 33 s on 16 vCPUs (AMD EPYC).", "Our DFT code, r²SCAN single point with electric field gradients (12 atoms, 500 k-points): 1.9 min on 4 vCPUs (Intel Xeon).", "Together these used 16 vCPU-minutes."]}}